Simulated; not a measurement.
{"formula": "Ag2CdGeTe3Se", "space_group": "Cm", "property": "relaxed structure and formation energy", "method": {"name": "r²SCAN+rVV10", "program": "dft", "known_error": "On compounds with a large volume per atom in our tests, it missed measured formation enthalpies by 0.06 eV per atom and volumes by 1.7% on average. Its competing phases and elements may have used any of our builds. Put on one zero, their energies agreed within 0.13 meV per atom in nine of ten, but about one magnetic run in fifty ended in another state."}, "notes": ["A learned potential took the relaxation's first steps, and DFT finished it. No distortion of lower symmetry was looked for, except any that an order of spins or orbitals brings, so the crystal may be unstable against one.", "The values with spin–orbit coupling rest on a further run, with no atom moved. All the others leave it out.", "The hull is built from a list of measured and predicted phases of these elements, in the same method. Most of those were relaxed by a learned potential and then loosely by DFT, which in a few left the potential's cell as it was.", "In our tests the cohesive energies of 22 transition metals missed by 0.4 eV per atom on average, and a compound carries its elements' errors in proportion.", "A label such as Te1 counts that element's sites, in the structure's order.", "The formation energy is relative to fcc Ag, hcp Cd, diamond Ge, trigonal Te and trigonal Se.", "Our list of phases has no other structure of this formula, so none was compared.", "Its two gaps alone don't show whether spin–orbit coupling has inverted the bands.", "r²SCAN+rVV10 puts Cu's and Ag's filled d levels too high, so such a compound's gap is typically 0.6 to 1.1 eV too narrow, and can close.", "With spin–orbit coupling a gap in r²SCAN+rVV10 is usually too narrow, unless the bands are inverted, so it needn't be nearer the real one than the gap without."], "caution": "Some of these results are doubtful; see the notes after them.", "values": {"formation_energy_eV_per_atom": -0.203, "energy_above_hull_meV_per_atom": 27, "cohesive_energy_eV_per_atom": 2.95, "band_gap_eV": 0.24, "gap_is_direct": false, "least_direct_gap_eV": 0.29, "density_g_per_cm3": 5.95, "volume_Å3_per_atom": 30.07, "magnetic_order": "none", "formation_energy_with_spin_orbit_eV_per_atom": -0.198, "band_gap_with_spin_orbit_eV": 0.13, "least_direct_gap_with_spin_orbit_eV": 0.17, "dimensions_of_bonding": 3, "is_polar": true, "nearest_neighbours_Å": {"Ge–Se": 2.4, "Ge–Te": 2.6, "Ag–Se": 2.61, "Cd–Se": 2.72}, "neighbours": {"Ag": "1 Se at 2.61 Å and 3 Te (1 at 2.73, 1 at 2.76 and 1 at 2.78 Å) [AgSeTe₃ tetrahedron, angles 101 to 118°]", "Cd": "1 Se at 2.72 Å and 3 Te (2 at 2.84 and 1 at 2.85 Å) [CdSeTe₃ tetrahedron, angles 105 to 115°]", "Ge": "1 Se at 2.40 Å and 3 Te (2 at 2.60 and 1 at 2.62 Å) [GeSeTe₃ tetrahedron, angles 105 to 114°]", "Te1": "1 Ge at 2.62 Å, 2 Ag at 2.76 Å and 1 Cd at 2.85 Å", "Te2": "1 Ge at 2.60 Å, 2 Ag at 2.73 and 2.78 Å and 1 Cd at 2.84 Å", "Se": "1 Ge at 2.40 Å, 2 Ag at 2.61 Å and 1 Cd at 2.72 Å"}, "lowest_mixture_of_other_formulas": [{"formula": "Ag8GeTe6", "space_group": "Pna2_1", "share_of_atoms": 0.469, "formation_energy_eV_per_atom": -0.076, "structure_is_by_analogy": true}, {"formula": "CdSe", "space_group": "P6_3mc", "share_of_atoms": 0.25, "formation_energy_eV_per_atom": -0.726, "structure_is_from": "the Materials Project"}, {"formula": "GeTe", "space_group": "R-3m", "share_of_atoms": 0.188, "formation_energy_eV_per_atom": -0.069, "structure_is_from": "Alexandria"}, {"formula": "Te", "share_of_atoms": 0.094}], "energy_above_that_mixture_meV_per_atom": 27}, "structure": {"cell": {"a": 8.714, "b": 8.848, "c": 7.561, "beta": 124.39}, "sites": [["Ag", "4b", 0, 0.2339, 0], ["Cd", "2a", 0.5094, 0, 0.4776], ["Ge", "2a", 0.0196, 0, 0.4802], ["Te", "2a", 0.6554, 0, 0.2217], ["Te", "4b", 0.1229, 0.234, 0.7317], ["Se", "2a", 0.1312, 0, 0.2537]], "relaxed_in": "r²SCAN+rVV10", "before_relaxation": {"source": "a calculated one from the Open Quantum Materials Database", "space_group": "Cm", "cell": {"a": 8.923, "b": 9.007, "c": 7.694, "beta": 124.9}, "sites": [["Ag", "4b", 0, 0.2397, 0], ["Cd", "2a", 0.4849, 0, 0.4843], ["Ge", "2a", 0.0034, 0, 0.4819], ["Te", "2a", 0.6397, 0, 0.2345], ["Te", "4b", 0.121, 0.2334, 0.7376], ["Se", "2a", 0.1084, 0, 0.2484]]}}, "notes_on_the_results": {"notes": ["With a gap as narrow as this crystal's, r²SCAN+rVV10 can put the wrong valley lowest, as it does in Ge.", "Through its 3 Te and 1 Se, Ag shares corners with 4 Ag (Ag–Se/Te–Ag 105 to 117°), 4 Cd and 4 Ge. Through its 3 Te and 1 Se, Cd shares corners with 8 Ag and 4 Ge. Through its 3 Te and 1 Se, Ge shares corners with 8 Ag and 4 Cd.", "No moments survive from a start with parallel spins.", "The band gap is indirect, from a point near k = (0, 0.1, 0) to Γ. At their nearest, the two edges' k-points lie 0.07 Å⁻¹ apart. The least direct gap lies at Γ. Here k is in the reciprocal axes of the conventional cell."]}, "run_times": {"relaxation_and_ground_state": ["The learned potential PET-MAD, first guess at the structure, which DFT may not use (8 atoms): 15 s on 4 vCPUs (Intel Xeon).", "r²SCAN+rVV10 single point, 5 runs (8 atoms): from 10 s (60 k-points, light settings) to 28 s (180 k-points) on 4 vCPUs (AMD EPYC), summing to 91 s.", "r²SCAN+rVV10 single point (8 atoms, 6×6×6 k-mesh): 9 s on 16 vCPUs (AMD EPYC).", "r²SCAN+rVV10 relaxation (8 atoms, 75 k-points, 6 steps): 12 s on 16 vCPUs (AMD EPYC).", "r²SCAN+rVV10 single point with band energies (8 atoms, 100 k-points, bands at 147 k-points): 16 s on 16 vCPUs (AMD EPYC).", "r²SCAN+rVV10 single point with band energies, 2 runs (8 atoms, 100 k-points): 19 s (bands at 13 k-points) and 19 s (bands at 15 k-points) on 4 vCPUs (AMD EPYC).", "r²SCAN+rVV10+SOC single point with band energies, 2 runs (8 atoms, 60 k-points): 14 s (bands at 10 k-points) and 23 s (with a search for the band edges over many further k-points) on 16 vCPUs (AMD EPYC).", "Together these used 29 vCPU-minutes."]}}